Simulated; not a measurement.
{"formula": "Rh3IrGe4", "space_group": "Pm", "property": "surface energy and work function", "of": {"face": "(0 0 1)", "terminations": ["Ge, with Rh at 0.86 Å, Rh at 1.44 Å, Ge at 2.30 Å, Ge at 3.18 Å and Rh at 4.06 Å beneath it as cut", "Ge, with Ir at 0.88 Å beneath it as cut"]}, "method": {"name": "r²SCAN on a slab", "program": "dft", "known_error": "In our r²SCAN tests, work functions were 0.2 eV too low on average and up to 0.7 (37 faces of 16 crystals), and five elements' mean surface energies within 21% of measurement; compounds' are untested."}, "notes": ["The surface stress is rough: in our test on one face of a metal, it went from 0.8 to 1.9 N/m with the mesh and the thickness.", "The cut breaks 15.7 Rh–Ge (2.47 to 2.57 Å), 10.5 Rh–Ir (3.12 Å) and 5.2 Ir–Ge (2.48 Å) bonds per nm², for the two new faces together.", "The slab's two sides differ, so its energy and stress are their means, and any pair of numbers is in the order of the terminations.", "The slab is bare and stoichiometric. A learned potential (PET-OMat) chose its cut and starting positions, from which r²SCAN relaxed it, with its middle held. A reconstruction may have been missed, and no other thickness was tried.", "The values leave out spin–orbit coupling."], "structure": {"cell": {"a": 5.644, "b": 3.379, "c": 6.386, "beta": 90.12}, "sites": [["Rh", "1a", 0, 0, 0], ["Rh", "1a", 0.5004, 0, 0.09], ["Rh", "1b", 0.0086, 0.5, 0.5899], ["Ir", "1b", 0.5091, 0.5, 0.5002], ["Ge", "1a", 0.3123, 0, 0.7279], ["Ge", "1a", 0.8116, 0, 0.3628], ["Ge", "1b", 0.1984, 0.5, 0.2251], ["Ge", "1b", 0.6969, 0.5, 0.8642]], "relaxed_in": "r²SCAN", "starting_structure": "a calculated one from the Open Quantum Materials Database", "slab": {"atoms": 16, "thickness_A": 12.8, "surface_cell": {"a": 3.38, "b": 5.64, "gamma": 90.0}}}, "values": {"mean_surface_energy_J_per_m2": 1.68, "work_function_eV": [4.48, 4.65], "mean_tensile_surface_stress_averaged_over_directions_N_per_m": -0.8, "outer_atoms_move_out_from_slab_middle_A": [{"Ge": -0.25}, {"Ge": -0.19}]}, "ground_state": {"method": "r²SCAN", "program": "dft", "energy_above_hull_meV_per_atom": 0, "magnetic_order": "none"}, "notes_on_the_results": {"notes": ["Another cut of this face gives 1.68 J/m², as the mean of its two sides."]}, "run_times": {"this_property": ["The learned potential PET-OMat, first guess at the structure, which DFT may not use (8 atoms): 37 s on 4 vCPUs (AMD EPYC).", "The learned potential PET-OMat, screening and relaxations of candidate slabs, 3 runs (at most 112 atoms): from 59 s (1 face) to 2.7 min (14 faces) on 16 vCPUs, summing to 4.8 min.", "r²SCAN relaxation in a fixed cell, 4 runs (cell with vacuum): from 17 s (16 atoms, 77 k-points, 6 steps) to 62 s (32 atoms, 35 k-points, 5 steps) on 16 vCPUs (AMD EPYC), summing to 2.1 min.", "r²SCAN single point, 7 runs: from 24 s (16 atoms, 160 k-points, cell with vacuum) to 60 s (24 atoms, 112 k-points, cell with vacuum) on 16 vCPUs, summing to 5.5 min.", "Together these used 3.3 vCPU-hours.", "These runs were for 4 cuts of its faces together."]}}